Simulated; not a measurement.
{"title": "Co-reactant's ligand exchange, on hydroxylated monoclinic HfO₂(-111), with 2.3 terminal OH and 2.3 bridging OH per nm²: first AlCl₃ monomer binds at O–H and loses Cl as HCl; and in this step H₂O replaces the grafted group's Cl with OH, releasing HCl", "sort": "co-reactant's ligand exchange", "process": "Steps of this sort occur in a co-reactant's half-cycle of atomic layer deposition. These molecules and this surface are one of many combinations that were calculated for comparison, and need not be a working process.", "equation": "O–AlCl₂* + H₂O → O–AlCl(OH)* + HCl", "notation": "A star marks what is bound to the surface. The atoms before a grafted atom count the surface's hydrogens that its ligands have taken, and it may be bonded to more.", "surface": "hydroxylated monoclinic HfO₂(-111), with 2.3 terminal OH and 2.3 bridging OH per nm², carrying the product of O–H* + AlCl₃ → O–AlCl₂* + HCl. Its Al atom is bonded to one O and one OH of the face's own", "molecules": ["AlCl₃, aluminium trichloride", "H₂O, water", "HCl, hydrogen chloride"], "series": [{"series": "on several surfaces: first AlCl₃ monomer binds at X–H and loses Cl as HCl; and in this step H₂O replaces the grafted group's Cl with OH, releasing HCl", "what_changes": "the surface", "here": "hydroxylated monoclinic HfO₂(-111), with 2.3 terminal OH and 2.3 bridging OH per nm²"}, {"series": "on hydroxylated monoclinic HfO₂(-111), with 2.3 terminal OH and 2.3 bridging OH per nm²: first MCl₃ binds at O–H and loses Cl as HCl; and in this step H₂O replaces the grafted group's Cl with OH, releasing HCl", "what_changes": "the central atom M", "here": "Al"}, {"series": "on hydroxylated monoclinic HfO₂(-111), with 2.3 terminal OH and 2.3 bridging OH per nm²: first AlL₃ binds at O–H and loses L as HL; and in this step H₂O replaces the grafted group's L with OH, releasing HL", "what_changes": "the ligand L", "here": "Cl"}], "method": {"slab": "The slab was cut from the bulk crystal, with 3 trilayers, of which the lowest is held. Water was split on it, at places that were sought with the learned potential PET-MAD and ranked in r²SCAN+rVV10. Its back has the same ending, which is held too. The cell has r²SCAN+rVV10's own lattice constants. A terminal OH can lean over to bridge two Hf at almost no change of energy, so an adsorbate can move it. On the like face of ZrO₂ every OH is bridging. For this record DFT relaxed all but the 45 held atoms of the slab's 128 (AlHf₃₆H₁₁O₇₈Cl₂), in a periodic cell of 11.87 by 12.09 Å at 114° (1.31 nm²) that is 27.5 Å high. Any DFT that went into making the slab beforehand, as for its lattice constants, was done in our DFT code, another plane-wave PAW code.", "dft": "Plane-wave PAW DFT in VASP 6.6.1, with a cutoff of 500 eV, the Γ point alone, Gaussian smearing of 0.01 eV and a dipole correction. Each gas is one molecule in a box, at the same cutoff. The PAW datasets are VASP's Al, Cl_h, H_GW, Hf_sv_GW and O_GW_new, whose projectors are applied in real space on slabs. Structures were converged on r²SCAN+rVV10's own forces, to 0.03 eV/Å unless a doubt says otherwise, by our optimiser, in which a learned potential only chooses the next point. Each energy is then a single point from a fresh start, with its total moment held at a whole number. Where a closed shell on a slab had orbitals that polarise easily, or a narrow gap, a start with opposed moments was tried too, and a triplet if that won, if the gap was narrow or, in r²SCAN+rVV10, if one atom had filled and empty levels close together. A molecule with a small gap was tried at other total moments. Other methods began from r²SCAN+rVV10's moments, and on a slab kept an open shell's total. The lowest state is given, and that search can miss a lower one. The values in HSE06-D3(BJ), rev-vdW-DF2 and RPBE are such single points on r²SCAN+rVV10's structures, and not those methods' own minima or saddles. RPBE has no dispersion term, so can put a state that dispersion binds, as it does a large adsorbed molecule, far too high. Short launches in RPBE start each run, seed its spins, and print the charges of r²SCAN+rVV10's orbitals, which they then hold still. Their energies and forces, of which VASP can warn, aren't used.", "search": "Paths were searched with the potential PET-MAD (PET-MAD-S 1.6, learned from r²SCAN without spin), with D3(BJ) added. From 5 choices of reacting atoms it relaxed 201 poses with the bonds half made, tried to climb from 36 of them to saddles, and drove the bonds from 20 other starts, and found 9 paths, repeats included. The choices were of these sorts: at the grafted Al, with the molecule's hydrogen going straight to the Cl; at the grafted Al, with the molecule's proton passed on by an OH bonded to one Hf; at the grafted Al, with the molecule's proton passed on by an OH bonded to one Al and one Hf. A second learned potential made 152 further searches for saddles and relaxed 200 poses of the adsorbed gas. 7 of the lowest paths were then tried in DFT. The record gives one that runs downhill from the gas if there is one, and otherwise the lowest, preferring those without side reactions. Each saddle has a negative curvature in DFT, and was followed down on both sides. A lower path, or another reaction altogether, may exist. Any barrier between the gas and the path's start wasn't searched for in DFT.", "zero_point_terms": "They are harmonic, from the vibrations of 10 atoms at and around the reacting bonds, with all the others held. Each is for r²SCAN+rVV10's own states, and needn't suit a method whose value is between others. DFT's are from central differences of 0.03 Å, which soften the turning of an X–H, so that a free H₂'s or HF's reads up to about 200i cm⁻¹. "}, "known_errors": ["This sort of step missed our check against measurements. Against 4 measured apparent activation energies, of silanes with silica's OH and of water with Al–CH₃, with zero-point terms added, r²SCAN+rVV10 was off by 0.27 eV on average (31% of their mean size), and too low in 2. On the same structures the error was 0.26 eV (30%) in HSE06-D3(BJ), 0.28 eV (33%) in rev-vdW-DF2, 0.48 eV (56%) in RPBE. Of 5 differences over 0.3 eV between those cases, r²SCAN+rVV10 had the right sign in 3, and was off by 0.45 eV (55%) on average. One reference was measured in supercritical CO₂, and one is our slope through two measured rates. No barrier of a metal precursor, or on a nitride, was checked. As a rough test of energies, one molecule's ligand exchanges in r²SCAN+rVV10 released this share of a whole cycle's measured heat, which includes the film's condensation: 72% for Al₂O₃. These checks, and any counts of repeated searches, are from calculations in our DFT code, another code. On our DFT code's structures for 81 cases, VASP's barriers and energies differed from that code's by a mean 0.016 eV in r²SCAN+rVV10 (1.4% of their mean size), by 0.009 eV or less in HSE06-D3(BJ) and RPBE (under 1%), and by 0.031 eV in rev-vdW-DF2 (3%). In the 38 quickest of 64 cases that were repeated whole, r²SCAN+rVV10's values differed by a median 0.013 eV (1%). But three of those searches ended with another path or site, and had values up to fourfold, or 1.5 eV, apart.", "In 97 random steps of this kind, searched with one potential, a second search with twice the tries found a path more than 0.1 eV lower, or one with no barrier, in 16, where barriers averaged 0.9 eV. Three slower ones hadn't ended, and neither search can find a mechanism that wasn't among its routes.", "In our DFT code, a finer k-mesh moved barriers and reaction energies by under 0.01 eV on average (under 1%), and by 0.17 eV at most.", "Energies are electronic ones, extrapolated to no smearing, with no zero-point, thermal or entropy terms and no spin–orbit coupling. They hold for this slab and coverage, and the slab's size wasn't varied for this case."], "doubts": ["Some of these results are doubtful; see the notes after them."], "reacting_bonds": {"site_and_mechanism": "at the grafted Al, with the molecule's hydrogen going straight to the Cl", "bonds_to_form": ["H130–Cl127", "Al126–O129"], "bonds_to_break": ["O129–H130"], "bonds_free_to_break_or_stay": ["Hf108–Cl127", "Al126–Cl127"]}, "outcome": "Two saddles were found on the path.", "values": [{"quantity": "barrier", "definition": "The energy of saddle 2 less that of the adsorbed complex. It's the path's largest rise from a minimum to a later saddle. The path itself starts 1.11 eV above the latter, and no barrier between those two was calculated.", "eV": {"r²SCAN+rVV10": 1.44, "HSE06-D3(BJ)": 1.47, "rev-vdW-DF2": 1.36, "RPBE": 1.28}, "agreement": "The slab's 3 methods with dispersion span 0.11 eV, or 8% of r²SCAN+rVV10's value.", "zero_point_term_to_add_eV": {"r²SCAN+rVV10": -0.13}}, {"quantity": "saddle's energy from the gas", "definition": "The energy of saddle 2 less that of the reactants apart. It's negative where the saddle lies below the gas's level.", "eV": {"r²SCAN+rVV10": -0.09, "HSE06-D3(BJ)": 0.05, "rev-vdW-DF2": 0.0, "RPBE": 0.5}, "agreement": "The slab's 3 methods with dispersion disagree on the sign, and span 0.14 eV. RPBE, without dispersion, has the opposite sign to r²SCAN+rVV10.", "zero_point_term_to_add_eV": {"r²SCAN+rVV10": -0.01}}, {"quantity": "reverse barrier", "definition": "The energy of saddle 2 less that of the path's end. It's the largest such rise on the way back from the path's end.", "eV": {"r²SCAN+rVV10": 0.38, "HSE06-D3(BJ)": 0.41, "rev-vdW-DF2": 0.41, "RPBE": 0.56}, "agreement": "The slab's 3 methods with dispersion span 0.03 eV, or 8% of r²SCAN+rVV10's value.", "zero_point_term_to_add_eV": {"r²SCAN+rVV10": -0.03}}, {"quantity": "adsorption energy", "definition": "The energy of the adsorbed complex less that of the reactants apart. It's negative where the gas binds, before it reacts. Only places near the reacting sites were searched.", "eV": {"r²SCAN+rVV10": -1.53, "HSE06-D3(BJ)": -1.42, "rev-vdW-DF2": -1.36, "RPBE": -0.78}, "agreement": "The slab's 3 methods with dispersion agree on the sign, and span 0.17 eV, or 11% of r²SCAN+rVV10's value. RPBE, without dispersion, has the same sign as r²SCAN+rVV10.", "zero_point_term_to_add_eV": {"r²SCAN+rVV10": 0.12}}, {"quantity": "reaction energy", "definition": "The energy of the products apart less that of the reactants apart. It's negative where the step releases energy. The surface after was relaxed from this path's end, and may not be in its lowest form.", "eV": {"r²SCAN+rVV10": -0.11, "HSE06-D3(BJ)": 0.02, "rev-vdW-DF2": -0.09, "RPBE": -0.06}, "agreement": "The slab's 3 methods with dispersion lie on both sides of zero, and span 0.13 eV, or 118% of r²SCAN+rVV10's value. RPBE, without dispersion, has the same sign as r²SCAN+rVV10.", "zero_point_term_to_add_eV": {"r²SCAN+rVV10": -0.03}}, {"quantity": "reaction energy before anything leaves", "definition": "The energy of the path's end less that of the reactants apart.", "eV": {"r²SCAN+rVV10": -0.47, "HSE06-D3(BJ)": -0.36, "rev-vdW-DF2": -0.41, "RPBE": -0.06}, "agreement": "The slab's 3 methods with dispersion agree on the sign, and span 0.11 eV, or 23% of r²SCAN+rVV10's value. RPBE, without dispersion, has the same sign as r²SCAN+rVV10.", "zero_point_term_to_add_eV": {"r²SCAN+rVV10": 0.02}}, {"quantity": "desorption energy of what leaves", "definition": "The energy of the products apart less that of the path's end. It includes the surface's relaxation afterwards, and no barrier to it was searched for.", "eV": {"r²SCAN+rVV10": 0.36, "HSE06-D3(BJ)": 0.38, "rev-vdW-DF2": 0.33, "RPBE": 0.0}, "agreement": "The slab's 3 methods with dispersion agree on the sign, and span 0.05 eV, or 14% of r²SCAN+rVV10's value.", "zero_point_term_to_add_eV": {"r²SCAN+rVV10": -0.05}}], "rate_constants": {"about": "log₁₀ of rates in s⁻¹ over one saddle at one site, by harmonic transition-state theory. Each takes its method's energies, and r²SCAN+rVV10's quantum vibrations of the atoms that the zero-point terms cover, with those under 50 cm⁻¹ raised to that. The spread is that of the methods with dispersion. It isn't the whole error, since tunnelling, other paths, anharmonic motion and the other atoms' entropy are left out. None is given where a barrier is too low for the theory, or from a molecule that the method binds by under 3kT. They haven't been checked against measurements, and aren't rates of growth or etching.", "tables": [{"of": "From the gas over saddle 2. It's for a free site and an ideal gas at 1 Torr, and holds while adsorbed molecules mostly desorb again. None is given where they would mostly fill the site.", "rates": [{"celsius": 400, "log10_per_second": {"r²SCAN+rVV10": 3.0, "HSE06-D3(BJ)": 2.0, "rev-vdW-DF2": 2.4, "RPBE": -1.4}, "spread_in_decades": 1.0}]}, {"of": "From the adsorbed complex over saddle 2. The molecule can desorb instead, so this doesn't rank gases by how readily they react.", "rates": [{"celsius": 100, "log10_per_second": {"r²SCAN+rVV10": -4.7, "HSE06-D3(BJ)": -5.1, "rev-vdW-DF2": -3.6, "RPBE": -2.6}, "spread_in_decades": 1.5}, {"celsius": 200, "log10_per_second": {"r²SCAN+rVV10": -0.9, "HSE06-D3(BJ)": -1.2, "rev-vdW-DF2": 0.0, "RPBE": 0.8}, "spread_in_decades": 1.2}, {"celsius": 300, "log10_per_second": {"r²SCAN+rVV10": 1.6, "HSE06-D3(BJ)": 1.3, "rev-vdW-DF2": 2.3, "RPBE": 3.0}, "spread_in_decades": 1.0}, {"celsius": 400, "log10_per_second": {"r²SCAN+rVV10": 3.3, "HSE06-D3(BJ)": 3.1, "rev-vdW-DF2": 4.0, "RPBE": 4.5}, "spread_in_decades": 0.9}]}, {"of": "Backwards from the path's end over saddle 2. The molecule can desorb instead, so this doesn't rank gases by how readily they react.", "rates": [{"celsius": 100, "log10_per_second": {"r²SCAN+rVV10": 7.6, "HSE06-D3(BJ)": 7.2, "rev-vdW-DF2": 7.2, "RPBE": null}, "spread_in_decades": 0.4}, {"celsius": 200, "log10_per_second": {"r²SCAN+rVV10": 8.6, "HSE06-D3(BJ)": 8.3, "rev-vdW-DF2": 8.3, "RPBE": null}, "spread_in_decades": 0.3}, {"celsius": 300, "log10_per_second": {"r²SCAN+rVV10": 9.2, "HSE06-D3(BJ)": 8.9, "rev-vdW-DF2": 9.0, "RPBE": null}, "spread_in_decades": 0.3}, {"celsius": 400, "log10_per_second": {"r²SCAN+rVV10": 9.7, "HSE06-D3(BJ)": 9.4, "rev-vdW-DF2": 9.4, "RPBE": null}, "spread_in_decades": 0.3}]}]}, "notes": ["A separate search over sites and conformers found no product of this equation alone that lies more than 0.05 eV below this path's.", "HSE06-D3(BJ)'s exact exchange is on VASP's coarser grid (PRECFOCK = Fast). "], "states": {"about": "All of these are r²SCAN+rVV10's, unless a key names another method. An atom's number is its place in the cell, and a bonded neighbour is any atom within about 1.3 times the sum of the covalent radii, which at a saddle can be a mere contact. Energies count from the surface before the step, with any arriving gas far away. An imaginary wavenumber is from DFT's curvature along a direction that the optimiser's model gave, so its size is roughly a lower limit. Stiff vibrations are the harmonic ones above 1300 cm⁻¹, of the atoms around the reacting bonds alone. A slab's gap and edges are those of the whole thin slab at its k-points, surface states and underside included, so they aren't the material's own. Where a molecule has no bound empty level, its LUMO is a state of its box. The dipole is the whole cell's, and is positive where its positive end is on top. Bader's charges are from VASP's smooth valence density, in basins that critic2 found, and in tests lay up to 0.23 e from those of our DFT code (about 6% of Si's, and 10% of H's). ", "in_order": [{"state": "the surface before the step", "is": "a minimum", "lengths_Å": {"Hf108–Cl127": 2.83, "Al126–Cl127": 2.19}, "stiff_vibrations_per_cm": [3734], "bonded_neighbours_Å": {"Al126": "O115 1.73, O120 1.80, Cl128 2.10, Cl127 2.19", "Cl127": "Al126 2.19, Hf108 2.83"}, "bader_charges_e": {"Hf108": 2.65, "Al126": 2.44, "Cl127": -0.78}, "gap_eV": {"r²SCAN+rVV10": 4.82, "HSE06-D3(BJ)": 5.93}, "band_edges_from_the_vacuum_eV": {"r²SCAN+rVV10": {"highest_filled": -7.47, "lowest_empty": -2.65}, "HSE06-D3(BJ)": {"highest_filled": -8.22, "lowest_empty": -2.28}}, "dipole_e_Å": -0.34}, {"state": "the arriving gas", "is": "a molecule of H₂O", "lengths_Å": {"O129–H130": 0.96}, "stiff_vibrations_per_cm": [1629, 3778, 3882], "bonded_neighbours_Å": {"O129": "H130 0.96, H131 0.96", "H130": "O129 0.96"}, "bader_charges_e": {"O129": -1.25, "H130": 0.62}, "homo_lumo_gap_eV": {"r²SCAN+rVV10": 7.19, "HSE06-D3(BJ)": 7.95}}, {"state": "the adsorbed complex", "is": "a minimum off the path, the lowest that was found with the gas whole, which may lie at another site", "energy_eV": -1.53, "lengths_Å": {"O129–H130": 1.01, "O129–Hf100": 2.26, "H130–O122": 1.64}, "stiff_vibrations_per_cm": [1632, 2902, 3678, 3721], "bonded_neighbours_Å": {"Hf100": "O79 2.06, O103 2.10, O112 2.13, O94 2.15, O109 2.21, O88 2.24, O129 2.26", "O122": "H125 0.96, Hf99 2.08", "O129": "H131 0.97, H130 1.01, Hf100 2.26", "H130": "O129 1.01"}, "bader_charges_e": {"Hf100": 2.68, "O122": -1.3, "O129": -1.33, "H130": 0.69, "sum over the atoms from the gas": 0.01}, "gap_eV": {"r²SCAN+rVV10": 4.83, "HSE06-D3(BJ)": 5.95}, "dipole_e_Å": -0.14, "other_bonds_since_the_reactants": "Hf100–O129 formed"}, {"state": "the path's start", "is": "a minimum", "energy_eV": -0.42, "lengths_Å": {"H130–Cl127": 2.59, "Al126–O129": 2.11, "O129–H130": 0.97, "Hf108–Cl127": 2.75, "Al126–Cl127": 2.28}}, {"state": "saddle 1", "is": "a saddle", "energy_eV": -0.26, "lengths_Å": {"H130–Cl127": 2.14, "Al126–O129": 1.96, "O129–H130": 0.98, "Hf108–Cl127": 2.62, "Al126–Cl127": 2.78}, "angles_deg": {"O129–H130–Cl127": 125, "Hf108–Cl127–H130": 124, "Al126–Cl127–H130": 58, "H130–O129–Al126": 107, "Cl127–Al126–O129": 70}, "stiff_vibrations_per_cm": [1573, 3488, 3699, 3713], "bonded_neighbours_Å": {"Al126": "O115 1.73, O120 1.79, O129 1.96, Cl128 2.15, Cl127 2.78", "Cl127": "Hf108 2.62, Al126 2.78", "O129": "H131 0.97, H130 0.98, Al126 1.96", "H130": "O129 0.98"}, "bader_charges_e": {"Hf108": 2.65, "Al126": 2.46, "Cl127": -0.75, "O129": -1.39, "H130": 0.69}, "gap_eV": {"r²SCAN+rVV10": 4.77, "HSE06-D3(BJ)": 5.88}, "dipole_e_Å": 0.3}, {"state": "intermediate 1", "is": "a minimum", "energy_eV": -0.63, "lengths_Å": {"H130–Cl127": 1.8, "Al126–O129": 1.84, "O129–H130": 1.03, "Hf108–Cl127": 2.63, "Al126–Cl127": 3.71}}, {"state": "saddle 2", "is": "a saddle", "energy_eV": -0.09, "lengths_Å": {"H130–Cl127": 1.41, "Al126–O129": 1.78, "O129–H130": 1.38, "Hf108–Cl127": 3.43, "Al126–Cl127": 4.27}, "angles_deg": {"O129–H130–Cl127": 168, "Hf108–Cl127–H130": 58, "Al126–Cl127–H130": 17, "H130–O129–Al126": 138, "Cl127–Al126–O129": 25}, "stiff_vibrations_per_cm": [1468, 3709, 3824], "bonded_neighbours_Å": {"Al126": "O115 1.73, O129 1.78, O120 1.79, Cl128 2.10", "Cl127": "H130 1.41", "O129": "H131 0.96, Al126 1.78", "H130": "Cl127 1.41"}, "bader_charges_e": {"Hf108": 2.67, "Al126": 2.46, "Cl127": -0.57, "O129": -1.41, "H130": 0.49}, "gap_eV": {"r²SCAN+rVV10": 4.73, "HSE06-D3(BJ)": 5.84}, "dipole_e_Å": -0.3}, {"state": "the path's end", "is": "a minimum", "energy_eV": -0.47, "lengths_Å": {"H130–Cl127": 1.3, "Al126–O129": 1.81, "O129–H130": 1.92, "Hf108–Cl127": 4.41, "Al126–Cl127": 3.98}, "stiff_vibrations_per_cm": [2652, 3752, 3789], "bonded_neighbours_Å": {"Al126": "O115 1.73, O120 1.79, O129 1.81, Cl128 2.10", "Cl127": "H130 1.30", "O129": "H131 0.96, Al126 1.81, Hf108 2.28", "H130": "Cl127 1.30"}, "bader_charges_e": {"Hf108": 2.67, "Al126": 2.46, "Cl127": -0.38, "O129": -1.43, "H130": 0.36}, "gap_eV": {"r²SCAN+rVV10": 4.81, "HSE06-D3(BJ)": 5.93}, "dipole_e_Å": -0.27, "other_bonds_since_the_reactants": "Hf108–O129 formed"}, {"state": "the surface after the step", "is": "a minimum", "lengths_Å": {"Al126–O129": 1.78}, "stiff_vibrations_per_cm": [3753, 3825], "bonded_neighbours_Å": {"Al126": "O115 1.73, O129 1.78, O120 1.80, Cl128 2.10", "O129": "H131 0.96, Al126 1.78, Hf108 2.23"}, "bader_charges_e": {"Hf108": 2.68, "Al126": 2.46, "O129": -1.43}, "gap_eV": {"r²SCAN+rVV10": 4.83, "HSE06-D3(BJ)": 5.94}, "band_edges_from_the_vacuum_eV": {"r²SCAN+rVV10": {"highest_filled": -7.24, "lowest_empty": -2.41}, "HSE06-D3(BJ)": {"highest_filled": -7.97, "lowest_empty": -2.04}}, "dipole_e_Å": -0.16, "other_bonds_since_the_reactants": "Hf108–O129 formed"}, {"state": "the leaving gas", "is": "a molecule of HCl", "lengths_Å": {"H130–Cl127": 1.28}, "stiff_vibrations_per_cm": [2972], "bonded_neighbours_Å": {"Cl127": "H130 1.28", "H130": "Cl127 1.28"}, "bader_charges_e": {"Cl127": -0.3, "H130": 0.3}, "homo_lumo_gap_eV": {"r²SCAN+rVV10": 7.8, "HSE06-D3(BJ)": 8.31}}]}, "structures": {"about": "Positions in Å of the reacting groups and the atoms that hold them, with the vacuum along +z. The slab is periodic in its plane, so two bonded atoms may be printed a cell apart. The minima and saddles are r²SCAN+rVV10's."}, "notes_on_the_results": {"doubts": ["The path's start lies 1.11 eV above the adsorbed complex. No path up to it was converged, so a higher saddle may lie there. Or a much easier way may start from that complex.", "In the adsorbed complex, from which the barrier counts, the gas is bonded to Hf100 and not to the reacting site. It binds there by 1.53 eV in r²SCAN+rVV10, so much of that value may be its release, and not the reaction's own barrier."]}, "run_times": ["search for the lowest product with the learned potential PET-MAD and D3(BJ), 2 runs (130 to 131 atoms): 510 to 521 s each on 16 vCPUs (AMD EPYC).", "first guesses at the step's saddles with the learned potential PET-MAD and D3(BJ), 2 runs (130 to 131 atoms): 517 to 639 s each on 16 vCPUs (AMD EPYC).", "relaxations with a learned potential, and not DFT, 3 runs (128 to 131 atoms): 31 to 40 s each on one shared H100.", "checks of the proposed structures with the learned potential PET-MAD and D3(BJ), 3 runs (130 to 131 atoms): 41 to 405 s each on 8 vCPUs (AMD EPYC).", "r²SCAN+rVV10 relaxation in VASP, with the learned potential PET-MAD choosing the steps, 14 runs (126 to 131 atoms): 464 to 1,613 s each on 32 vCPUs (AMD EPYC, Intel Xeon).", "r²SCAN+rVV10 single point in VASP, after a rough start in RPBE, 19 runs (126 to 131 atoms): 375 to 963 s each on 32 vCPUs (AMD EPYC, Intel Xeon).", "r²SCAN+rVV10 relaxation of a molecule in VASP, with the learned potential PET-MAD choosing the steps, 3 runs (2 to 4 atoms): 48 to 92 s each on 8 vCPUs (AMD EPYC, Intel Xeon).", "r²SCAN+rVV10 single point of a molecule in VASP, after a rough start in RPBE, 3 runs (2 to 4 atoms): 77 to 102 s each on 8 vCPUs (AMD EPYC, Intel Xeon).", "relaxations with the learned potential PET-MAD and D3(BJ), 2 runs (128 to 129 atoms): 77 to 154 s each on 16 vCPUs (AMD EPYC, Intel Xeon).", "search for the step's paths with the learned potential PET-MAD and D3(BJ) (131 atoms): 10,245 s on 16 vCPUs (AMD EPYC).", "searches for saddles and their ends with a learned potential, and not DFT, 3 runs (131 atoms): 16 to 913 s each on one shared H100.", "turning groups about their bonds, with no energies: 3 s on 4 vCPUs (AMD EPYC).", "r²SCAN+rVV10 search for saddles and their ends in VASP, with the learned potential PET-MAD choosing the steps, 3 runs (131 atoms): 5,405 to 49,310 s each on 32 vCPUs (AMD EPYC).", "rev-vdW-DF2 single point of a molecule in VASP, after a rough start in RPBE, 2 runs (2 to 3 atoms): 31 to 34 s each on 8 vCPUs (AMD EPYC).", "RPBE single point of a molecule in VASP, after a rough start in RPBE, 2 runs (2 to 3 atoms): 17 to 20 s each on 8 vCPUs (AMD EPYC).", "HSE06-D3(BJ) single point of a molecule in VASP, after a rough start in RPBE, 2 runs (2 to 3 atoms): 25 to 27 s each on 8 vCPUs (AMD EPYC).", "rev-vdW-DF2 single point in VASP, after a rough start in RPBE, 6 runs (128 to 131 atoms): 479 to 879 s each on 16 vCPUs (AMD EPYC, Intel Xeon).", "RPBE single point in VASP, after a rough start in RPBE, 6 runs (128 to 131 atoms): 395 to 853 s each on 16 vCPUs (AMD EPYC, Intel Xeon).", "HSE06-D3(BJ) single point in VASP, after a rough start in RPBE, 6 runs (128 to 131 atoms): 1,747 to 3,190 s each on 32 vCPUs (AMD EPYC, Intel Xeon).", "r²SCAN+rVV10 force constants by finite differences in VASP, 6 runs (128 to 131 atoms): 5,981 to 11,043 s each on 32 vCPUs (AMD EPYC, Intel Xeon).", "r²SCAN+rVV10 force constants by finite differences in VASP, 2 runs (2 to 3 atoms): 243 to 363 s each on 8 vCPUs (AMD EPYC)."]}